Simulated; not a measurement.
{"formula": "YAlB4", "space_group": "Cmmm", "property": "optical response and colour of a metal", "method": {"name": "r²SCAN", "program": "dft", "known_error": "In our tests on 21 metals, its reflectance near 633 nm missed the measured one by 4 percentage points in the median, but by 19 to 28 in copper, TiN and AuAl₂, and in an earlier test by 38 in VN."}, "notes": ["The spectrum is that of independent particles, without local fields or spin–orbit coupling. The free electrons' damping isn't calculated, but taken as 0.1 eV. The transitions between bands are smeared by 0.1 eV, and their lifetimes, which would smooth peaks and dips, are left out.", "A reflectance is a flat surface's at normal incidence, and the colour is that of its mirror reflection in daylight. They and ε are means over polarisations. The film is free-standing and has that mean ε, and the sunlight is AM1.5G. The sphere is far smaller than the wavelength, and a value for a range is a mean over photon energy.", "The lowest plasmon is taken as the first energy at which ε₁ rises through zero with an ε₂ under 2, or under 5 if that zero is sharp. The strongest peak of energy loss can lie far higher. Over 8 eV ε₁ often grazes zero, so the plasmon can be many eV wide, and another zero could have counted. Its energy hasn't been tested against measurement."], "values": {"unscreened_plasma_energy_of_free_electrons_eV": 4.3, "least_unscreened_plasma_energy_over_polarisations_eV": 3.08, "polarisation_of_plasmon_and_onset": "along c", "lowest_plasmon_eV": 18.95, "interband_onset_eV": null, "reflectance_percent": {"450 nm": 44, "550 nm": 45, "633 nm": 49, "650 nm": 50}, "permittivity_at_633_nm": {"ε1": 0.86, "ε2": 10}, "interband_ε2": {"0.5 eV": 70, "0.75 eV": 38, "1 eV": 20, "1.25 eV": 16, "1.5 eV": 15, "2 eV": 9.7, "3 eV": 10, "5 eV": 9.9}, "colour_CIELAB": {"L*": 74, "a*": 2, "b*": 3, "C*": 3}, "sunlight_absorbed_by_an_opaque_piece_percent": 46, "daylight_through_a_10_nm_film_percent": 39, "width_of_hyperbolic_range_eV": 0.0, "absorption_of_a_small_sphere_in_water_um2_per_um3": {"400 to 700 nm": 17, "700 to 1350 nm": 5.9}, "mean_interband_ε2_from_800_to_2500_nm": 28}, "structure": {"cell": {"a": 7.338, "b": 9.367, "c": 3.561}, "sites": [["Y", "4i", 0, 0.1996, 0], ["Al", "4g", 0.3203, 0, 0], ["B", "4h", 0.1221, 0, 0.5], ["B", "4j", 0, 0.4083, 0.5], ["B", "8q", 0.2221, 0.3407, 0.5]], "relaxed_in": "r²SCAN", "starting_structure": "a calculated one, made by putting other elements into a structure from the Materials Project or the Crystallography Open Database and relaxing it with the learned potential PET-OMat"}, "ground_state": {"method": "r²SCAN", "program": "dft", "energy_above_hull_meV_per_atom": 15, "magnetic_order": "none"}, "notes_on_the_results": {"notes": ["The free electrons' plasma energy is 4.30 eV (3.5 along a, 3.1 along b and 5.8 along c). The plasmon is given for light polarised along c, where the crystal conducts best. That polarisation's ε₁ first rises through zero at 4.16 eV, but with an ε₂ of 6.7 that is too damped to count as a plasmon. The lowest zero that is sharp, or has little loss, is the plasmon at 18.95 eV.", "Up to 8 eV, the mean ε₂ of the transitions between bands has a local peak of 12 at 2.6 eV. For light polarised along c, the ε₂ of the transitions between bands is already over 1 at 0.3 eV, the lowest energy that is looked at, so no onset is given. A clear window, in which it stays under 1 just above the plasmon, is looked for only where the plasmon lies under 5 eV.", "At 633 nm, by axis, ε is 10 + 11i along a, 4.3 + 9.5i along b and −12 + 9.7i along c. Depending on the polarisation, it reflects 39% along a, 36% along b and 73% along c, a contrast of 37 points.", "The absorption of a small sphere of it in water has no strong, clear peak between 0.5 and 5 eV, but rises to 39 μm² per μm³ by 5 eV. The sphere's plasmon needs ε₁ near −3.5 and a small ε₂.", "From 0.88 eV to 4.16 eV, ε₁ is negative for one polarisation and positive for another, and that is the widest of several such stretches. But to count as hyperbolic it has to be larger in size than ε₂ in both, and no such range is 0.05 eV wide. Within that stretch it comes nearest at 2.00 eV, where ε is 11 + 12i along a, 4.7 + 9.1i along b and −11 + 9.1i along c."]}, "run_times": {"this_property": ["r²SCAN single point with independent-particle optics (12 atoms, 504 k-points, 252-point k-mesh for the optics, 79 bands, k·p interpolation between the k-points): 38 s on 4 vCPUs (AMD EPYC)."]}}